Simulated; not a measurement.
{"formula": "TiCr2B4", "space_group": "Immm", "property": "plasma frequency and Fermi velocity", "method": {"name": "r²SCAN", "program": "The DFT code and BoltzTraP2 26.3.1", "known_error": "In our tests on 28 metals, its plasma frequencies missed the measured ones by 13% in the median and were mostly too high, most of all in the magnets Fe and FeSn, at 1.7 and 2.6 times the measured."}, "notes": ["BoltzTraP2 interpolated the bands from 3637 irreducible k-points. The sums over the Fermi surface are at 300 K, without spin–orbit coupling, averaged over magnetic domains. The plasma frequency is Drude's, unscreened. All electrons are taken to have one mean free path λ, which isn't calculated. Correlations that make electrons heavier are left out.", "These are the figures of the magnetic order that is given, and can change much with that order.", "The remaining notes are on the crystal's structure and ground state.", "r²SCAN puts the magnetic metals Cr, Fe and Co too low in energy beside many of their compounds, so one that has been made can seem unstable, most of all where that element is among its competing phases.", "r²SCAN can give a metal moments that are too large, or that the real one lacks, and can choose the wrong order."], "caution": "The crystal's structure or ground state is in some doubt; see the notes after the results.", "values": {"plasma_frequency_eV": 2.84, "rms_fermi_velocity_1e5_m_per_s": 2.29, "resistivity_times_mean_free_path_1e-16_ohm_m2": 15.3, "lowest_plasma_frequency_eV": 2.59, "highest_plasma_frequency_eV": 3.24, "resistivity_times_mean_free_path_along_best_axis_1e-16_ohm_m2": 12.1, "resistivity_times_mean_free_path_along_worst_axis_1e-16_ohm_m2": 18.1}, "structure": {"cell": {"a": 2.972, "b": 3.097, "c": 12.979}, "sites": [["Ti", "2a", 0, 0, 0], ["Cr", "4j", 0.5, 0, 0.1873], ["B", "4i", 0, 0, 0.4317], ["B", "4j", 0.5, 0, 0.3593]], "relaxed_in": "r²SCAN", "starting_structure": "a calculated one from the Alexandria database"}, "ground_state": {"method": "r²SCAN", "program": "dft", "energy_above_hull_meV_per_atom": 55, "magnetic_order": "antiferromagnetic"}, "notes_on_the_results": {"notes": ["The plasma frequency is 3.24 eV along a, 2.65 along b and 2.59 along c, with a root mean square of 2.84. On their own k-mesh, these sums have 0.50 states per eV and atom at the Fermi level.", "The resistivity times λ is 12.1 × 10⁻¹⁶ Ω m² along a, 16.9 along b and 18.1 along c, with a harmonic mean of 15.3.", "The remaining notes are on the crystal's structure and ground state.", "In its magnetic order, a distortion strains the crystal by up to 0.3%, which is averaged out in the structure that is given."]}, "run_times": {"this_property": ["r²SCAN single point with band energies, 12 runs (14 atoms, 768 k-points, spin-polarised): from 26 s (bands at 183 k-points) to 41 s (bands at 320 k-points) on 16 vCPUs (AMD EPYC), summing to 6.8 min.", "BoltzTraP2, band interpolation and Boltzmann transport, 3 runs (14 atoms, 12 bands): from 6 s (183 irreducible k-points) to 10 s (1,327 irreducible k-points) on 4 vCPUs (AMD EPYC), summing to 22 s.", "BoltzTraP2, band interpolation and Boltzmann transport (14 atoms, 12 bands, 3,637 irreducible k-points): 34 s on 32 vCPUs (AMD EPYC).", "Together these used 2.1 vCPU-hours."]}}